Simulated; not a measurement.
{"step": "SiCl2CH3* → CH3* + SiCl2*", "face": "Mo(110)", "about": "Part of a network of reactions for the thermal atomic layer deposition of Mo on itself. The slab was cut from the crystal at rev-vdW-DF2's lattice (a = 3.149 Å), and is 6.7 Å thick, with its lowest 50% of atoms held. In rev-vdW-DF2's tests of this slab with Cl, CO and an adatom, a finer k-mesh than the energies' moved an energy of adsorption by up to 0.03 eV (1.5%), a wider cell (where the site was the same) by 0.02 eV (0.8%), and more held layers by 0.02 eV (0.9%), where the percentages are of those energies' mean size. ", "method": "Plane-wave PAW DFT in our DFT code. rev-vdW-DF2 made the structures and vibrations, from starts that learned potentials proposed, and r²SCAN+rVV10, optB88-vdW and RPBE are single points on those structures. optB88-vdW is close kin to rev-vdW-DF2, so their agreement shows little, and RPBE has no dispersion, so it binds large fragments too weakly. A star marks what is adsorbed. Each fragment is alone in its cell on a clean face, where a film that grows is crowded and rough. Energies are electronic, with no zero-point energy unless they say so. The slab is Mo64, with its lowest 32 atoms held, in a cell of 1.12 nm² by 25 Å, with a dipole correction. Its k-mesh is 2×2 shifted for structures and 3×3 for energies, which are extrapolated from a Gaussian smearing of 0.2 eV. Each energy had a search for lower electronic states. rev-vdW-DF2's also tested for a magnet, and the other methods have spin only where it found one. Wavenumbers are with the slab held still, so by the reduced mass the stretch of a bond to one of its atoms is too low, by up to about half where that atom is much the lighter. Reactants and products are each at their lowest found, and apart, from runs that aren't among those timed here. Atoms count as bonded within 1.22 times the sum of their covalent radii plus 0.1 Å, and hollows of different stacking aren't told apart.", "search": "The learned potential PET-MAD began 36 scans and 80 guesses with the bonds half made, and refined the lowest, which it also tried at 24 other places. Another learned potential climbed from 32 copies of the lowest tops. A second search began from a low pose of SiCl2CH3* that DFT had relaxed, and DFT also tried pulling that apart. DFT tried 5 of the lowest paths, and a lower one may exist. Moves between sites and conformers are taken to be faster than the step. One calculator jumped between all these structures, which is the likely cause of any warning on its trajectory's energy.", "known_errors": ["Against 15 barriers of small molecules on Ru, Rh, Ir and NiAl, derived from measurements (three are those of functionals that match molecular beams, one of them RPBE), the mean absolute error was 0.41 eV (46% of the mean size) in rev-vdW-DF2, 0.50 (55%) in r²SCAN+rVV10, 0.35 (39%) in optB88-vdW and 0.16 (18%) in RPBE. On average rev-vdW-DF2 put the 7 from the gas 0.56 eV (77%) too low, the 5 splittings on the surface 0.29 eV (31%) too low and the 3 recombinations 0.28 eV (22%) too high. In rev-vdW-DF2, 29 differences between them of over 0.2 eV (0.87 on average) were 58% off, and 86% had the right sign. So rev-vdW-DF2 missed our pass mark (0.2 eV and 25%, with differences under 50% off and 85% right in sign). RPBE met it. Trends between faces are barely tested. No measured case had a halogen, a precursor or a large ligand, or was on Mo or a silicide.", "A random 162 steps were searched again on PET-MAD alone, about three times as hard and from another seed. In rev-vdW-DF2 its top was over 0.1 eV lower (about 14% of a typical barrier) in 24, and that much higher in 11. Only 10 of the lower ones were converged saddles that lead to the products, and those were at most 0.5 eV lower.", "As a test of the program alone, VASP made r²SCAN+rVV10 single points on the same structures for 1099 steps of smaller fragments without spin. Its barriers differed from our DFT code's by a mean 0.004 eV (0.6% of their mean size), and by at most 0.03."], "outcome": "The top is a saddle that was converged on DFT's forces, with a negative curvature along its mode. DFT relaxations from its two sides gave the structures before and after it. Those could stop at 0.05 eV/Å, so either may be a shelf and no true minimum.", "reaction_energy_eV": {"rev-vdW-DF2": 0.0, "r²SCAN+rVV10": 0.0, "optB88-vdW": 0.11, "RPBE": 0.29, "range": "0.29 eV, of values near zero (0.11 eV without RPBE)", "signs": "too near zero to tell"}, "in_rev-vdW-DF2": {"apart": {"SiCl2CH3*": "Si to 3 Mo; Cl to 1 Mo (×2)", "CH3*": "C to 3 Mo", "SiCl2*": "Cl to 1 Mo (×2); Si to 3 Mo"}, "along_the_path": {"before": {"eV_against_the_top_on_the_structures_mesh": -0.88, "parting_C1–Si5_Å": 1.9, "bonded": "Cl to 2 Mo (×2)"}, "top": {"eV_against_the_top_on_the_structures_mesh": 0.0, "parting_C1–Si5_Å": 2.47, "bonded": "C to 2 Mo; H to 1 Mo; Cl to 1 Mo (×2)"}, "after": {"eV_against_the_top_on_the_structures_mesh": -4.44, "parting_C1–Si5_Å": 3.48, "bonded": "C to 3 Mo; H to 1 Mo; Si to 4 Mo; Cl to 3 Mo (×2)"}}, "at_the_top": {"bonds_to_the_slab_Å": {"C1–Mo(s)": [2.38, 2.51], "H2–Mo(s)": [2.1], "Cl6–Mo(s)": [2.63], "Cl7–Mo(s)": [2.66]}, "own_bonds_Å": {"C1–H2": 1.12, "C1–H3": 1.12, "C1–H4": 1.09, "Si5–Cl6": 2.23, "Si5–Cl7": 2.25}, "bader_charge_e": -0.71, "bader_charges_e": {"C1": -0.5, "H2": -0.01, "H3": 0.01, "H4": 0.05, "Si5": 1.16, "Cl6": -0.72, "Cl7": -0.7}, "work_function_eV": {"clean": 4.84, "with_it": 4.33}, "d_band_centre_of_the_bonded_atoms_when_clean_eV": -0.21, "largest_move_of_a_slab_atom_Å": 0.1, "wavenumbers_cm-1": "185i 47 62 81 128 140 159 205 244 258 303 336 361 774 831 923 1169 1319 2654 2812 3052"}}, "notes": ["Past the top further bonds part, to give CH3* + 2 Cl* + Si*, so the path doesn't end at the equation's products, and any backward rate follows only from detailed balance."], "run_times": ["a search for a fragment's poses with the learned potential PET-MAD (71 atoms): 512 s on 16 vCPUs (Intel Xeon).", "a search for a step's saddles with the learned potential PET-MAD, 2 runs (71 atoms): 549 to 2,057 s each on 16 vCPUs (Intel Xeon).", "rev-vdW-DF2 search for a saddle and its ends in our DFT code, with the learned potential PET-MAD choosing the steps, 3 runs (71 atoms): 1,040 to 2,064 s each on 16 vCPUs (AMD EPYC, Intel Xeon).", "rev-vdW-DF2 relaxation of a slab in our DFT code (64 atoms): 29 s on 16 vCPUs (AMD EPYC).", "rev-vdW-DF2 single point on a slab in our DFT code, with a search for lower electronic states, 3 runs (64 to 71 atoms): 20 to 292 s each on 16 vCPUs (AMD EPYC).", "r²SCAN+rVV10 single point on a slab in our DFT code, with a search for lower electronic states, 2 runs (64 to 71 atoms): 165 to 166 s each on 16 vCPUs (AMD EPYC).", "optB88-vdW single point on a slab in our DFT code, with a search for lower electronic states, 2 runs (64 to 71 atoms): 41 to 60 s each on 16 vCPUs (AMD EPYC).", "RPBE single point on a slab in our DFT code, with a search for lower electronic states, 2 runs (64 to 71 atoms): 45 to 49 s each on 16 vCPUs (AMD EPYC).", "searches for saddles and their ends with a learned potential, and not DFT (71 atoms): 15 s on one shared H100.", "rev-vdW-DF2 force constants of an adsorbate by finite differences in our DFT code, 2 runs (71 atoms): 279 to 386 s each on 16 vCPUs (AMD EPYC)."]}